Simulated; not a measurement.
{"formula": "La4RhZn", "space_group": "F-43m", "property": "optical response and colour of a metal", "method": {"name": "r²SCAN", "program": "dft", "known_error": "In our tests on 21 metals, its reflectance near 633 nm missed the measured one by 4 percentage points in the median, but by 19 to 28 in copper, TiN and AuAl₂, and in an earlier test by 38 in VN."}, "notes": ["The spectrum is that of independent particles, without local fields or spin–orbit coupling. The free electrons' damping isn't calculated, but taken as 0.1 eV. The transitions between bands are smeared by 0.1 eV, and their lifetimes, which would smooth peaks and dips, are left out.", "A reflectance is a flat surface's at normal incidence, and the colour is that of its mirror reflection in daylight. They and ε are means over polarisations. The film is free-standing and has that mean ε, and the sunlight is AM1.5G. The sphere is far smaller than the wavelength, and a value for a range is a mean over photon energy.", "r²SCAN misplaces the f levels of La, so the transitions from or to them are unreliable.", "The lowest plasmon is taken as the first energy at which ε₁ rises through zero with an ε₂ under 2, or under 5 if that zero is sharp. The strongest peak of energy loss can lie far higher. Over 8 eV ε₁ often grazes zero, so the plasmon can be many eV wide, and another zero could have counted. Its energy hasn't been tested against measurement."], "structure": {"cell": {"a": 14.08}, "sites": [["La", "16e", 0.1003, 0.1003, 0.1003], ["La", "24f", 0.3116, 0, 0], ["La", "24g", 0.5563, 0.25, 0.25], ["Rh", "16e", 0.8911, 0.8911, 0.8911], ["Zn", "16e", 0.3252, 0.3252, 0.3252]], "relaxed_in": "r²SCAN", "starting_structure": "a calculated one from the Alexandria database"}, "values": {"unscreened_plasma_energy_of_free_electrons_eV": 1.37, "lowest_plasmon_eV": 10.44, "interband_onset_eV": null, "reflectance_percent": {"450 nm": 54, "550 nm": 66, "633 nm": 69, "650 nm": 69}, "permittivity_at_633_nm": {"ε1": -13, "ε2": 21}, "interband_ε2": {"0.5 eV": 118, "0.75 eV": 70, "1 eV": 56, "1.25 eV": 46, "1.5 eV": 35, "2 eV": 20, "3 eV": 10, "5 eV": 5.6}, "plasmonic_quality_−ε1/ε2_at_633_nm": 0.63, "colour_CIELAB": {"L*": 85, "a*": -1, "b*": 10, "C*": 10}, "sunlight_absorbed_by_an_opaque_piece_percent": 34, "daylight_through_a_10_nm_film_percent": 25, "absorption_of_a_small_sphere_in_water_um2_per_um3": {"400 to 700 nm": 19, "700 to 1350 nm": 3.6}, "mean_interband_ε2_from_800_to_2500_nm": 61}, "ground_state": {"method": "r²SCAN", "program": "dft", "energy_above_hull_meV_per_atom": 19, "magnetic_order": "none"}, "notes_on_the_results": {"notes": ["With the transitions between bands, the lowest plasmon lies at 10.44 eV, where the mean ε₁ rises through zero and ε₂, with the free electrons' part, is 0.65.", "The mean ε₂ of the transitions between bands is already over 1 at 0.3 eV, the lowest energy that is looked at, so no onset is given. A clear window, in which it stays under 1 just above the plasmon, is looked for only where the plasmon lies under 5 eV.", "The absorption of a small sphere of it in water has no strong, clear peak between 0.5 and 5 eV, but rises to 96 μm² per μm³ by 5 eV. The sphere's plasmon needs ε₁ near −3.5 and a small ε₂."]}, "run_times": {"this_property": ["r²SCAN single point with independent-particle optics (24 atoms, 5×5×5 k-mesh, 548 bands, k·p interpolation between the k-points): 8.1 min on 4 vCPUs (Intel Xeon)."]}}